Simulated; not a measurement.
{"formula": "Tl2NpTa3O12", "space_group": "R-3m", "property": "orbital make-up of the electronic states", "method": {"name": "r²SCAN, with Löwdin's projections of the states", "program": "our DFT code", "known_error": "In our tests on 61 crystals, our DFT code and VASP agreed within 0.05 eV on a centre and 1 point on a share nine times in ten, but another choice of orbitals often changes a share by 10 to 60% of itself, and typically moves a centre by 0.1 eV, or by 0.3 for an early metal's d and 0.7 for a metal's p."}, "notes": ["Our DFT code projects the states on free atoms' orbitals, made orthogonal by Löwdin's method, and our own script averages over energy, so counts and shares are approximate.", "A shell's centre is the mean energy of the middle 80% of its filled states, over all its element's atoms, and its marks are the means around their 10% and 90% points. Its count includes its share of the bonds, so a formally empty shell has one too.", "What a shell has below the lowest energy that is counted, as in the 2s bands of N, O and F, is left out, so its count can be short.", "Energies are from the valence-band top, and states are counted down to −12 eV, or −17 for Tl 6s. A shell may have gaps between its marks, so its centre is a mean and needn't be a level. Weight in a distant band can pull a mark far out, and the centre too.", "In reality the 5f states of Np are much changed by spin–orbit coupling and by correlation, which are left out, so their figures are only a rough guide.", "The shares of the highest filled and the lowest empty state are means over any states that are degenerate with them. Those within 0.3 eV can differ, since a flatter band nearby can outweigh that state.", "The rest of the states lies in shells that aren't named, such as most elements' outer s, or in no orbital, as between the atoms. Most metals' empty p shells aren't projected on, so their neighbours' counts and shares take in part of that weight.", "The d shell of Np is wide enough to take in part of the neighbours' states, so its weight in the filled states can be too high.", "These states are calculated without spin–orbit coupling, which would split Ta 5d and Tl 6p.", "The remaining notes are on the crystal's structure and ground state.", "Where empty 5f levels set the gap, that in r²SCAN can be far narrower than a hybrid functional's, and we haven't tested it against measurement.", "With spin–orbit coupling a gap in r²SCAN is usually too narrow, so it needn't be nearer the real one than the gap without."], "values": {"filled_shells": {"Tl 6s": {"electrons_per_atom": 1.9, "centre_eV": -3.27, "lower_mark_eV": -4.9, "upper_mark_eV": -1.4}, "Tl 6p": {"electrons_per_atom": 0.4, "centre_eV": -2.72, "lower_mark_eV": -4.7, "upper_mark_eV": -0.9}, "Np 6d": {"electrons_per_atom": 1.7, "centre_eV": -3.83, "lower_mark_eV": -5.1, "upper_mark_eV": -1.8}, "Np 5f": {"electrons_per_atom": 3.5, "centre_eV": -2.48, "lower_mark_eV": -3.9, "upper_mark_eV": -0.9}, "Ta 5d": {"electrons_per_atom": 2.3, "centre_eV": -3.68, "lower_mark_eV": -5.1, "upper_mark_eV": -1.6}, "O 2p": {"electrons_per_atom": 4.7, "centre_eV": -2.36, "lower_mark_eV": -4.7, "upper_mark_eV": -0.6}}, "shares_within_0.3_eV_of_the_valence_band_top_percent": {"O 2p": 91, "Np 5f": 3, "Tl 6s": 1, "Ta 5d": 1, "the rest": 4}, "shares_within_0.3_eV_of_the_conduction_band_bottom_percent": {"Np 5f": 99}, "shares_of_the_highest_filled_state_percent": {"O 2p": 87, "Np 5f": 6, "Tl 6s": 1, "the rest": 5}, "shares_of_the_lowest_empty_state_percent": {"Np 5f": 99}}, "structure": {"cell": {"a": 7.379, "c": 18.807}, "sites": [["Tl", "6c", 0, 0, 0.4054], ["Np", "3a", 0, 0, 0], ["Ta", "9d", 0.5, 0, 0.5], ["O", "18h", 0.1267, 0.8733, 0.1853], ["O", "18h", 0.1266, 0.8734, 0.937]], "relaxed_in": "r²SCAN", "starting_structure": "a calculated one from the Alexandria database"}, "ground_state": {"method": "r²SCAN", "program": "our DFT code", "energy_above_hull_meV_per_atom": 70, "magnetic_order": "none"}, "run_times": {"this_property": ["Our DFT code, r²SCAN single point with density of states (18 atoms, 5×5×5 k-mesh, 9×9×9 k-mesh for the density of states): 26 s on 16 vCPUs (Intel Xeon)."]}}